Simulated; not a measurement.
{"formula": "Pd6Au2Zn", "space_group": "C2/m", "property": "Bader charges", "method": {"name": "r²SCAN, with Bader's analysis of the density", "program": "our DFT code", "known_error": "In our tests on over 100 crystals, our DFT code's and VASP's mean charges of an element differed by 0.01 e in the median, and by about 0.3 e at most, in perchlorates, where our DFT code's match a calculation with all the electrons."}, "notes": ["Sites are numbered by element in the order of the structure's list, and are given only where an element's atoms differ by 0.05 e or more.", "A Bader charge is not an oxidation state: in a salt it's usually smaller, and in an alloy it also counts how the atoms share the space.", "Our own script averages the atoms' charges, and gives any maximum of the density on a bond between two like atoms of a non-metal or metalloid to those atoms.", "Electrons between the atoms, as in an electride, count as an atom's unless the density has a maximum there.", "The values leave out spin–orbit coupling."], "structure": {"cell": {"a": 8.888, "b": 3.941, "c": 8.367, "beta": 109.91}, "sites": [["Pd", "4i", 0.0059, 0, 0.6782], ["Pd", "4i", 0.3262, 0, 0.1066], ["Pd", "4i", 0.3446, 0, 0.7899], ["Au", "4i", 0.3323, 0, 0.4422], ["Zn", "2a", 0, 0, 0]], "relaxed_in": "r²SCAN", "starting_structure": "a calculated one from the Alexandria database"}, "values": {"mean_charges_e": {"Pd": -0.06, "Au": -0.11, "Zn": 0.58}, "charges_of_unlike_sites_e": {"Pd1": -0.01, "Pd2": -0.1, "Pd3": -0.07}, "mean_basin_volumes_Å3": {"Pd": 15.4, "Au": 17.2, "Zn": 11.2}}, "ground_state": {"method": "r²SCAN", "program": "our DFT code", "energy_above_hull_meV_per_atom": 5, "magnetic_order": "none"}, "run_times": {"this_property": ["Our DFT code, r²SCAN single point with Bader charges (9 atoms, 675 k-points): 15 s on 16 vCPUs (AMD EPYC)."]}}